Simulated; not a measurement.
{"formula": "Cs2PdCl2F2", "space_group": "Cmmm", "property": "refractive index and optical absorption", "method": {"name": "r²SCAN+rVV10 by independent particles, moved to HSE06's gap, without excitons, local fields, phonons or spin–orbit coupling", "program": "dft", "known_error": "In our tests on 54 crystals with direct gaps over 1.2 eV, it missed the refractive index measured below the gap by 3% on average, while Abbe numbers were about a quarter too high, and absorption near the edge was often only half the measured."}, "notes": ["If this gap lies between the filled and the empty d levels of Pd, excitations within that shell can absorb light far below it.", "The onsets share the error of HSE06's gap. We have no test on such crystals, and in our tests on nine compounds of Pd, Pt or Ir without moments, none an oxide, fluoride or chloride, HSE06 missed the measured gap by 0.3 eV on average, either way.", "Coordinates of k are in the reciprocal axes of the conventional cell.", "The remaining notes are on the crystal's structure and ground state.", "In our tests on compounds of Rh, Ir, Pd, Pt or Au with oxygen or a halogen, the gap in r²SCAN+rVV10 was typically 30 to 50% narrower than HSE06's, which may itself be too wide."], "caution": "Some of these results are doubtful; see the notes after them.", "values": {"refractive_index_at_long_wavelengths": 1.69, "electronic_permittivity": 2.86, "refractive_index_at_589_nm": 1.72, "refractive_index_at_589_nm_by_polarisation": {"along a": 1.85, "along b": 1.67, "along c": 1.63}, "birefringence_at_long_wavelengths": 0.196, "birefringence_at_589_nm": 0.227, "abbe_number": 32, "onset_of_direct_absorption_at_1_per_μm_eV": 4.21, "onset_above_band_gap_eV": 0.75, "onset_of_direct_absorption_at_10_per_μm_eV": 5.22, "direct_absorption_at_589_nm_per_μm": 0, "efficiency_of_an_ideal_solar_cell_0.5_μm_thick_by_direct_absorption_percent": 0.2}, "structure": {"cell": {"a": 8.235, "b": 11.011, "c": 4.189}, "sites": [["Cs", "4e", 0.25, 0.25, 0], ["Pd", "2c", 0.5, 0, 0.5], ["Cl", "4h", 0.2191, 0, 0.5], ["F", "4j", 0, 0.3203, 0.5]], "relaxed_in": "r²SCAN+rVV10", "starting_structure": "a calculated one, made by putting other elements into a structure from the Materials Project or the Crystallography Open Database and relaxing it with the learned potential PET-OMat"}, "ground_state": {"method": "r²SCAN+rVV10", "program": "dft", "energy_above_hull_meV_per_atom": 2, "magnetic_order": "none"}, "notes_on_the_results": {"notes": ["Every transition is moved up by 1.48 eV, which makes the least direct gap 3.49 eV, as in HSE06. The band gap in HSE06 is 3.47 eV, and without phonons nothing is absorbed between the two.", "The transition across r²SCAN+rVV10's least direct gap, at the zone-boundary point k = (0, 1, 0), is forbidden or nearly so: its Kane energy 2|p|²/m is under 0.01 eV. The first transition at that point whose mean Kane energy is 1 eV or more lies 1.84 eV higher.", "Direct absorption that is under 1 per μm, but can still matter in a thick piece, begins at the least direct gap of 3.49 eV.", "Some polarisation reaches 1 per μm at 3.77 eV, and each has done so by 6.14 eV. But they don't all reach it at once until 6.42 eV. By axis, it is first reached at 3.77 eV along a, 4.20 eV along b and 6.13 eV along c.", "Up to 10 eV, the mean ε₂, smoothed by 0.1 eV, has peaks of 3.8 at 5.4 eV and 2.9 at 7.6 eV.", "Spin–orbit coupling, which is left out, narrows the band gap by 0.05 eV, and may move the onsets by as much."]}, "run_times": {"this_property": ["HSE06 single point with band energies (7 atoms, 54 k-points, bands at 6 k-points): 9 s on 16 vCPUs (AMD EPYC).", "r²SCAN+rVV10 single point with independent-particle optics (7 atoms, 96 k-points, 24-point k-mesh for the optics, 72 bands, k·p interpolation between the k-points): 32 s on 4 vCPUs (Intel Xeon).", "r²SCAN+rVV10 single point with independent-particle optics (7 atoms, 96 k-points, 1 k-point for the optics, 19 empty bands): 27 s on 4 vCPUs (Intel Xeon).", "Together these used 6.3 vCPU-minutes."]}}